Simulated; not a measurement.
{"formula": "Sc6MgIn", "space_group": "P4/mmm", "property": "magnetic ground state among collinear orders", "method": {"name": "r²SCAN", "program": "dft", "known_error": "On metals with no moment on V to Ni or in an f shell in our tests, it told rightly whether a magnet has a net moment or is an antiferromagnet in 4 of 7, gave moments to 7 of 18 that have no magnetic order, and made weak magnets' moments several times too large. Its competing phases and elements may have used any of our builds. Put on one zero, their energies agreed within 0.13 meV per atom in nine of ten, but about one magnetic run in fifty ended in another state."}, "notes": ["The moments are spins alone, and a site's is that within a sphere whose radius is about 0.4 of its atom's shortest bond.", "A label such as Sc1 counts that element's sites, in the structure's order.", "The polarisation is averaged over about 0.1 eV.", "r²SCAN can give a metal moments that are too large, or that the real one lacks, and can choose the wrong order."], "caution": "Some of these results are doubtful; see the notes after them.", "structure": {"cell": {"a": 4.545, "c": 9.205}, "sites": [["Sc", "1a", 0, 0, 0], ["Sc", "1b", 0, 0, 0.5], ["Sc", "4i", 0, 0.5, 0.2554], ["Mg", "1c", 0.5, 0.5, 0], ["In", "1d", 0.5, 0.5, 0.5]], "relaxed_in": "r²SCAN", "starting_structure": "a calculated one from the Alexandria database"}, "values": {"magnetic_order": "ferromagnetic", "kind_of_order_is_decided_in_this_method": false, "net_moment_μB_per_formula_unit": 3.67, "magnetisation_T": 0.23, "site_moments_μB": {"Sc1": 0.41, "Sc2": 0.49, "Sc3": 0.44, "In": -0.06}, "spin_polarisation_at_fermi_level_percent": 55, "list_of_orders": [{"order": "parallel spins", "energy_meV_per_magnetic_atom": 0}, {"order": "spins opposed in none of the Sc2–Sc3 pairs at 3.20 Å, all of the Sc1–Sc3 pairs at 3.27 Å and none of the Sc1–Sc1 pairs at 4.55 Å (0.2 to 0.6 μB on only 2/3 of the Sc)", "energy_meV_per_magnetic_atom": 8.4}, {"order": "spins opposed in none of the Sc2–Sc3 pairs at 3.20 Å, all of the Sc1–Sc3 pairs at 3.27 Å and none of the Sc1–Sc1 pairs at 4.55 Å (0.3 to 0.6 μB on Sc)", "energy_meV_per_magnetic_atom": 10.2}]}, "ground_state": {"method": "r²SCAN", "program": "dft", "energy_above_hull_meV_per_atom": 40}, "notes_on_the_results": {"notes": ["By their coarse meshes of k-points, the list's energies can be several meV off.", "The magnetic order is undecided, since the lowest states are too close to rank with confidence. One of them has a net moment of 0.1 μB per formula unit, and the values are for another.", "This is the lowest state found from 15 collinear starts. The list's distances and energies, per Sc, are from rougher runs with fewer k-points, on the structure relaxed from parallel spins. With the two compared states relaxed and with the full k-points, the best other state (spins opposed in half of the Sc2–Sc3 pairs at 3.20 Å, half of Sc1–Sc3 at 3.27 Å and none of Sc1–Sc1 at 4.55 Å) lies 2.3 meV per Sc higher. The list leaves out further states, from +24 up."]}}